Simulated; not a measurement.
{"formula": "SrLaCrO4", "space_group": "I4mm", "property": "surface energy and band edges", "of": {"face": "(1 0 1)", "terminations": ["O, with Sr at 0.72 Å beneath it as cut", "CrO, with O at 0.63 Å and La at 1.33 Å beneath it as cut"]}, "method": {"name": "r²SCAN+U (U = 1 eV on Cr) on a slab", "program": "dft"}, "notes": ["The slab's two sides differ, so its energy and stress are their means, and any pair of numbers is in the order of the terminations.", "With a U, the d or f electrons at a face may have several states, and no other was sought.", "The slab is bare and stoichiometric. A learned potential (PET-OMat) chose its cut.", "The remaining notes are on the crystal's structure and ground state.", "In our tests on oxides, the gap in r²SCAN with a U missed measured ones by 0.5 eV on average, and was about as often too wide as too narrow.", "r²SCAN+U can choose the wrong magnetic order, or give one to a crystal that really has none."], "caution": "Some of these results are doubtful; see the notes after them.", "values": {"mean_surface_energy_J_per_m2": null, "ionisation_energy_eV": null, "electron_affinity_eV": null}, "structure": {"cell": {"a": 3.871, "c": 12.416}, "sites": [["Sr", "2a", 0, 0, 0], ["La", "2a", 0, 0, 0.2824], ["Cr", "2a", 0, 0, 0.6387], ["O", "2a", 0, 0, 0.4724], ["O", "2a", 0, 0, 0.804], ["O", "4b", 0, 0.5, 0.1458]], "relaxed_in": "r²SCAN+U (U = 1 eV on Cr)", "starting_structure": "a calculated one, made by putting other elements into a structure from the Materials Project or the Crystallography Open Database and relaxing it with the learned potential PET-OMat", "slab": {"atoms": 70, "thickness_A": 18.5, "surface_cell": {"a": 6.78, "b": 7.74, "gamma": 73.4}}}, "ground_state": {"method": "r²SCAN+U", "program": "dft", "energy_above_hull_meV_per_atom": 0, "magnetic_order": "antiferromagnetic"}, "notes_on_the_results": {"notes": ["Those differ slightly, which adds to the error of any difference between the runs, and can by itself fail a check.", "As cut, the slab has an electric field inside, from a polar cut or from charge that passes between its sides, and it wasn't relaxed. Another termination of this face needn't have one. Such a field tilts a slab's levels, and makes its energy depend on its thickness. So its figures are unreliable, and none is given as a value.", "The cut breaks 11.9 La–O (2.57 to 2.75 Å), 11.9 Sr–O (2.65 to 2.76 Å) and 7.9 Cr–O (1.94 to 2.05 Å) bonds per nm², for the two new faces together."], "on_the_method": {"known_error": "None applies, since it gives no value."}}, "run_times": {"this_property": ["The learned potential PET-OMat, first guess at the structure, which DFT may not use (14 atoms): 10 s on 4 vCPUs (AMD EPYC).", "The learned potential PET-OMat, screening and relaxations of candidate slabs, 6 runs: from 71 s (at most 96 atoms, 1 face) to 5.0 min (at most 96 atoms, 10 faces) on 16 vCPUs (AMD EPYC), summing to 16 min.", "r²SCAN+U single point, 2 runs (42 atoms, spin-polarised, cell with vacuum): 2.8 min (16 k-points) and 15 min (100 k-points) on 16 vCPUs (AMD EPYC).", "r²SCAN+U single point, 4 runs (14 atoms, spin-polarised): from 14 s (4×4×4 k-mesh) to 22 s (81 k-points) on 4 vCPUs (AMD EPYC), summing to 73 s.", "r²SCAN+U single point, 18 runs (spin-polarised): from 14 s (14 atoms, 78 k-points) to 15 min (70 atoms, 56 k-points, cell with vacuum) on 16 vCPUs, summing to 66 min.", "r²SCAN+U relaxation in a fixed cell, 4 runs (spin-polarised, cell with vacuum): from 42 s (28 atoms, 9 k-points, 6 steps) to 8.0 min (126 atoms, 6 k-points, 7 steps) on 16 vCPUs, summing to 12 min.", "r²SCAN+U single point with band energies, 2 runs (spin-polarised, cell with vacuum): 2.3 min (42 atoms, 12 k-points, bands at 29 k-points) and 7.7 min (126 atoms, 6 k-points, bands at 14 k-points) on 16 vCPUs (AMD EPYC).", "r²SCAN+U single point with band energies (14 atoms, 36 k-points, bands at 1 k-point, spin-polarised): 11 s on 4 vCPUs (AMD EPYC).", "HSE06 single point (14 atoms, 36 k-points, spin-polarised): 13 s on 16 vCPUs (AMD EPYC).", "HSE06 single point, 2 runs (spin-polarised, cell with vacuum): 83 s (28 atoms, 6 k-points) and 4.2 min (84 atoms, 2 k-points) on 16 vCPUs (AMD EPYC).", "Together these used 34 vCPU-hours.", "These runs were for 7 cuts of its faces together."]}}